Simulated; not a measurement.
{"formula": "Mg3HgSe4", "space_group": "Pmn2_1", "property": "lattice thermal conductivity", "of": {"temperature_K": 300}, "method": {"name": "the phonons' Boltzmann equation with three-phonon, four-phonon and isotope scattering, and wave-like tunnelling between branches, on forces from r²SCAN+rVV10", "program": "The DFT code, phono3py 4.13 and FourPhonon 1.3, with our own scripts for the force constants", "known_error": "In our test of r²SCAN near 300 K on 44 crystals that are bonded in three dimensions, it lay typically 13% above single crystals' measured values and 50% above polycrystals', and one in ten was off by a factor of 2."}, "notes": ["Mg and Hg are ordered here on sites with like surroundings, over which a real sample may mix them at random. The conductivity is the ordered model's. Scattering by disorder is left out, so the disordered alloy's may be several times lower, above all where it mixes unlike masses.", "The conductivity is a mean over directions, for the perfect lattice as it is at 0 K, whether or not that survives to this temperature.", "The force constants were fitted to the forces in 86 randomly displaced supercells, with Born charges found by perturbation theory with r²SCAN.", "The strongest bonds set the cubic forces' share, which says little of a loosely held atom.", "The carriers' medians are weighted by the heat that each mode carries, and that of the free path needn't be the product of the other two. These medians follow whichever modes still carry the heat, so more scattering can raise them.", "Branches are counted from the lowest at each wavevector.", "The phonons' mesh has 441 wavevectors, and a listed mode's share of the heat is that of all its equivalent wavevectors together. The modes nearest Γ also stand for the longer waves that the mesh misses, so their shares, and those of the lowest frequencies, depend on the mesh. The four-phonon rates are sampled at random, so the lifetime and share of a mode that is scattered mostly that way can be far off.", "Tunnelling between branches is in the conductivity, and is left out of the shares of the heat and of the medians.", "The grains' walls are taken to scatter every phonon. The values by axis within one grain have the bulk crystal's tunnelling.", "An element's sites are numbered in the order in which the structure lists them.", "Wavevectors q are in the reciprocal axes of the conventional cell.", "The values leave out spin–orbit coupling.", "The remaining notes are on the crystal's structure and ground state.", "The gap in r²SCAN+rVV10 is typically 20 to 30% too narrow, by our tests."], "values": {"conductivity_W_per_m_K": 2.2, "conductivity_by_axis_W_per_m_K": {"a": 2.2, "b": 1.8, "c": 2.5}, "isotopically_pure_conductivity_W_per_m_K": 2.2, "conductivity_in_100_nm_grains_W_per_m_K": 1.3, "conductivity_by_axis_within_one_100_nm_grain_W_per_m_K": {"a": 1.4, "b": 1.0, "c": 1.5}, "frequency_below_which_heat_is_carried_in_100_nm_grains_cm-1": {"50%": 63, "90%": 109}, "percent_of_heat_by_the_lowest_three_branches_in_100_nm_grains": 36, "lattice_thermal_diffusivity_mm2_per_s": 1.5, "isochoric_heat_capacity_MJ_per_m3_K": 1.44, "heat_carriers": {"median_free_path_nm": 49, "median_speed_km_per_s": 1.6, "median_lifetime_ps": 32, "percent_of_heat_capacity_that_carries_half_the_heat": 0.53}, "frequency_below_which_heat_is_carried_cm-1": {"50%": 24, "90%": 97}, "percent_of_heat_by_frequency_cm-1": {"0 to 20": 40, "20 to 40": 23, "40 to 60": 4, "60 to 80": 14, "80 to 100": 11, "100 to 120": 5, "over 120": 3}, "percent_of_heat_by_branch": {"1": 22, "2": 28, "3": 10, "4": 1, "5": 1, "6": 1, "7 to 48": 37}, "modes_that_carry_the_most_heat": [{"branch": 2, "at": "q = (1/7, 0, 0)", "equivalent_wavevectors": 2, "frequency_cm-1": 10, "speed_km_per_s": 1.8, "lifetime_ps": 330, "percent_of_heat": 3.8}, {"branch": 2, "at": "q = (0, 1/7, 0)", "equivalent_wavevectors": 2, "frequency_cm-1": 11, "speed_km_per_s": 1.7, "lifetime_ps": 270, "percent_of_heat": 3.5}, {"branch": 2, "at": "q = (0, 1/7, 1/9)", "equivalent_wavevectors": 4, "frequency_cm-1": 15, "speed_km_per_s": 2.1, "lifetime_ps": 100, "percent_of_heat": 3.3}, {"branch": 2, "at": "q = (0, 0, 1/9)", "equivalent_wavevectors": 2, "frequency_cm-1": 9, "speed_km_per_s": 1.6, "lifetime_ps": 350, "percent_of_heat": 3.1}, {"branch": 2, "at": "q = (1/7, 0, 1/9)", "equivalent_wavevectors": 4, "frequency_cm-1": 14, "speed_km_per_s": 2.2, "lifetime_ps": 90, "percent_of_heat": 2.8}, {"branch": 3, "at": "q = (0, 0, 1/9)", "equivalent_wavevectors": 2, "frequency_cm-1": 22, "speed_km_per_s": 3.8, "lifetime_ps": 54, "percent_of_heat": 2.8}, {"branch": 3, "at": "q = (0, 1/7, 0)", "equivalent_wavevectors": 2, "frequency_cm-1": 24, "speed_km_per_s": 3.4, "lifetime_ps": 52, "percent_of_heat": 2.7}, {"branch": 2, "at": "q = (1/7, 1/7, 0)", "equivalent_wavevectors": 4, "frequency_cm-1": 15, "speed_km_per_s": 1.6, "lifetime_ps": 140, "percent_of_heat": 2.5}], "heat_capacity_weighted_anharmonic_linewidth_percent_of_frequency": 1.9, "cubic_forces_at_classical_thermal_displacements_percent_of_harmonic": 25, "four_phonon_percent_of_heat_carrying_phonons_scattering": 22, "tunnelling_percent_of_conductivity": 6}, "structure": {"cell": {"a": 8.466, "b": 7.33, "c": 6.896}, "sites": [["Mg", "2a", 0, 0.1674, 0], ["Mg", "4b", 0.2496, 0.3337, 0.4996], ["Hg", "2a", 0, 0.833, 0.5028], ["Se", "2a", 0, 0.1767, 0.372], ["Se", "2a", 0, 0.8342, 0.8905], ["Se", "4b", 0.2425, 0.3378, 0.8718]], "relaxed_in": "r²SCAN+rVV10", "starting_structure": "a calculated one from the Alexandria database"}, "ground_state": {"method": "r²SCAN+rVV10", "program": "dft", "energy_above_hull_meV_per_atom": 30, "magnetic_order": "none"}, "notes_on_the_results": {"notes": ["The conductivity would be 32% higher without four-phonon scattering, and unchanged in the relaxation-time approximation.", "Our own correction for the longest sound waves, which phono3py's mesh samples poorly, gives 16% of the conductivity.", "Tunnelling isn't calculated again for the mean values without four-phonon scattering, with one isotope of each element and in grains, but is held at 0.13 W/(m K).", "By the fitted force constants, the lowest optical mode at Γ is 29 cm⁻¹, moving the atoms mostly along a, with 72% of its kinetic energy on Hg and 25% on Se (25% on Se3); and the lowest mode of the waves that double the cell, at q = (0, 1/2, 0), is 26 cm⁻¹, moving the atoms mostly along a, with 67% of its kinetic energy on Hg and 28% on Se (25% on Se3). Under 40 cm⁻¹ the fit can be off by tens of cm⁻¹, and can hide a weak instability.", "A separate calculation of its harmonic spectrum, by frozen waves, found no imaginary mode at its own wavevectors."]}, "run_times": {"this_property": ["Drawing of randomly displaced supercells: 2 s on 4 vCPUs (AMD EPYC).", "r²SCAN+rVV10 single point, 90 runs: from 11 s (48 atoms, 4 k-points) to 85 s (80 atoms, 12 k-points) on 16 vCPUs (AMD EPYC), summing to 42 min.", "r²SCAN DFPT permittivity and Born charges with their ground state (16 atoms, 36 k-points, further k-points of its own for the field's response): 64 s on 16 vCPUs (AMD EPYC).", "phono3py and FourPhonon, phonon Boltzmann transport with three-phonon scattering and randomly sampled four-phonon processes, after a fit of force constants to given forces (16 atoms, 441 three-phonon q-points): 3.9 min on 16 vCPUs (AMD EPYC).", "Together these used 13 vCPU-hours."]}}